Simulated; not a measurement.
{"formula": "RbAg2AsO4", "space_group": "I-42m", "property": "spin–orbit splittings at the band edges", "method": {"name": "r²SCAN with spin–orbit coupling", "program": "dft", "known_error": "In our tests on 11 semiconductors with no atom heavier than tellurium, r²SCAN's split-off energies were typically 5% under the measured ones (in Carrier and Wei, arXiv:cond-mat/0403409), while its gaps are usually too narrow, and its spin splittings have had only one test against measurement (Sakano et al., arXiv:1205.3005)."}, "notes": ["The bands, and so the gap, were made self-consistent with spin–orbit coupling, with no atom moved.", "Coordinates of k are in the reciprocal axes of the conventional cell.", "The remaining notes are on the crystal's structure and ground state.", "r²SCAN puts Cu's and Ag's filled d levels too high, so such a compound's gap is typically 0.8 to 1.5 eV too narrow, and can close."], "values": {"r²SCAN_gap_without_the_coupling_eV": 0.91, "r²SCAN_gap_with_the_coupling_eV": 0.9, "valence_top_at": "zone-boundary point k = (0, 0, 1)", "conduction_bottom_at": "Γ", "valence_spin_splitting_meV": 0, "valence_spin_splitting_coefficient_α_eV_Å": "under 0.05", "conduction_spin_splitting_meV": 0, "conduction_spin_splitting_coefficient_α_eV_Å": "under 0.05"}, "structure": {"cell": {"a": 5.907, "c": 7.3}, "sites": [["Rb", "2a", 0, 0, 0], ["Ag", "4d", 0, 0.5, 0.25], ["As", "2b", 0, 0, 0.5], ["O", "8i", 0.1675, 0.1675, 0.3671]], "relaxed_in": "r²SCAN", "starting_structure": "a calculated one, made by putting other elements into a structure from the Materials Project or the Crystallography Open Database and relaxing it with the learned potential PET-OMat"}, "ground_state": {"method": "r²SCAN", "program": "dft", "energy_above_hull_meV_per_atom": 0, "magnetic_order": "none"}, "notes_on_the_results": {"notes": ["Without the coupling, neither edge is a threefold level that lies clear of the other bands, so no split-off energy is given.", "Spins at the valence edge: the band's two branches lie within 1 meV of each other. Near the zone-boundary point k = (0, 0, 1) they have no splitting that is linear in k, or one with a coefficient under 0.05 eV Å. The fit gives about 0.023, which is too small to be resolved here.", "Spins at the conduction edge: the band's two branches lie within 1 meV of each other. Near Γ they have no splitting that is linear in k, or one with a coefficient under 0.05 eV Å. The fit gives about 0.033, which is too small to be resolved here."]}, "run_times": {"this_property": ["r²SCAN+SOC single point with band energies (8 atoms, 5×5×5 k-mesh, with a search for the band edges over many further k-points): 13 s on 16 vCPUs (AMD EPYC)."]}}